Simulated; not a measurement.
{"formula": "Sr3Zn2In", "space_group": "P4/mmm", "property": "Bader charges", "method": {"name": "r²SCAN, with Bader's analysis of the density", "program": "our DFT code", "known_error": "In our tests on over 100 crystals, our DFT code's and VASP's mean charges of an element differed by 0.01 e in the median, and by about 0.3 e at most, in perchlorates, where our DFT code's match a calculation with all the electrons."}, "notes": ["A Bader charge is not an oxidation state: in a salt it's usually smaller, and in an alloy it also counts how the atoms share the space.", "Our own script averages the atoms' charges, and gives any maximum of the density on a bond between two like atoms of a non-metal or metalloid to those atoms.", "Electrons between the atoms, as in an electride, count as an atom's unless the density has a maximum there."], "structure": {"cell": {"a": 3.93, "c": 11.936}, "sites": [["Sr", "1a", 0, 0, 0], ["Sr", "2g", 0, 0, 0.3226], ["Zn", "2h", 0.5, 0.5, 0.1639], ["In", "1d", 0.5, 0.5, 0.5]], "relaxed_in": "r²SCAN", "starting_structure": "a calculated one from the Alexandria database"}, "values": {"mean_charges_e": {"Sr": 1.25, "Zn": -1.23, "In": -1.3}, "mean_basin_volumes_Å3": {"Sr": 22.0, "Zn": 37.1, "In": 44.0}}, "ground_state": {"method": "r²SCAN", "program": "our DFT code", "energy_above_hull_meV_per_atom": 48, "magnetic_order": "none"}, "run_times": {"this_property": ["Our DFT code, r²SCAN single point with Bader charges (6 atoms, 486 k-points): 15 s on 4 vCPUs (AMD EPYC)."]}}